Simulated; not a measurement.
{"formula": "Ti3Ni4Si4", "space_group": "Immm", "property": "electric field gradients and quadrupole couplings", "method": {"name": "r²SCAN", "program": "our DFT code", "known_error": "In our tests on 74 crystals, 83 quadrupole couplings of various elements lay typically 10% from the measured ones, and within 25% four times in five, though small ones can be far off."}, "notes": ["The gradients are for atoms at rest. Vzz is the tensor's principal value of largest size. A coupling is the size of eQVzz/h, for the isotope's tabulated quadrupole moment Q (Stone, IAEA, INDC(NDS)-0833, 2021). A site's number counts its element's sites in the structure's order.", "The gradient at Ni is less sure than the known error says. In our repeats of gradients over 0.3 × 10²¹ V/m² that passed our other checks, our DFT code's and VASP's sizes differed by over a quarter at 17 of 48 sites of Ni and 12 of 44 of Ir, against 4% of all others."], "caution": "Some of these results are doubtful; see the notes after them.", "structure": {"cell": {"a": 3.706, "b": 6.273, "c": 12.107}, "sites": [["Ti", "2a", 0, 0, 0], ["Ti", "4j", 0.5, 0, 0.3766], ["Ni", "8l", 0, 0.2998, 0.3228], ["Si", "4h", 0, 0.1934, 0.5], ["Si", "4i", 0, 0, 0.2144]], "relaxed_in": "r²SCAN", "starting_structure": "a calculated one from the Alexandria database"}, "values": {"sites": {"Ti1": {"Vzz_1e21_V_per_m2": -2.08, "asymmetry": 0.64, "Vzz_axis": "along c (towards a neighbouring Si)", "isotope": "49Ti", "quadrupole_coupling_size_MHz": 12.4, "highest_NQR_line_MHz": 2.55}, "Ti2": {"Vzz_1e21_V_per_m2": -2.73, "asymmetry": 0.86, "Vzz_axis": "along c (towards a neighbouring Ti)", "isotope": "49Ti", "quadrupole_coupling_size_MHz": 16.3, "highest_NQR_line_MHz": 3.21}, "Ni": {"Vzz_1e21_V_per_m2": 1.4, "asymmetry": 0.48, "isotope": "61Ni", "quadrupole_coupling_size_MHz": 5.48, "highest_NQR_line_MHz": 2.84}, "Si1": {"Vzz_1e21_V_per_m2": -2.62, "asymmetry": 0.94}, "Si2": {"Vzz_1e21_V_per_m2": -2.08, "asymmetry": 0.2}}}, "ground_state": {"method": "r²SCAN", "program": "our DFT code", "energy_above_hull_meV_per_atom": 3, "magnetic_order": "none"}, "notes_on_the_results": {"notes": ["At Ni, Si1 and Si2, a coarser mesh of k-points may change the gradient by up to a quarter, or by 0.04 × 10²¹ V/m² where it is small.", "Where the asymmetry is near 1, Vzz's sign and axis say little."]}, "run_times": {"this_property": ["Our DFT code, r²SCAN single point with electric field gradients (11 atoms, 1,296 k-points): 15 s on 16 vCPUs (AMD EPYC).", "Our DFT code, r²SCAN single point with electric field gradients (11 atoms, 648 k-points): 30 s on 4 vCPUs (AMD EPYC).", "Together these used 6.0 vCPU-minutes."]}}